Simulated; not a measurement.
{"formula": "BaMgAg2Zn2", "space_group": "P-3m1", "property": "relaxed structure and formation energy", "method": {"name": "r²SCAN", "program": "dft", "known_error": "On alloys and other crystals with few anions or none in our tests, it missed measured formation enthalpies by 0.05 eV per atom and volumes by 1.5% on average. Its competing phases and elements may have used any of our builds. Put on one zero, their energies agreed within 0.13 meV per atom in nine of ten, but about one magnetic run in fifty ended in another state."}, "notes": ["A learned potential took the relaxation's first steps, and DFT finished it. No distortion of lower symmetry was looked for, except any that an order of spins or orbitals brings, so the crystal may be unstable against one.", "The hull is built from a list of measured and predicted phases of these elements, in the same method. Most of those were relaxed by a learned potential and then loosely by DFT, which in a few left the potential's cell as it was.", "In our tests the cohesive energies of 22 transition metals missed by 0.4 eV per atom on average, and a compound carries its elements' errors in proportion.", "The states at the Fermi level are averaged over about 0.1 eV.", "The formation energy is relative to bcc Ba, hcp Mg, fcc Ag and hcp Zn.", "Our list of phases has no other structure of this formula, so none was compared."], "structure": {"cell": {"a": 4.58, "c": 7.675}, "sites": [["Ba", "1a", 0, 0, 0], ["Mg", "1b", 0, 0, 0.5], ["Ag", "2d", "1/3", "2/3", 0.3262], ["Zn", "2d", "1/3", "2/3", 0.6824]], "relaxed_in": "r²SCAN", "before_relaxation": {"source": "a calculated one from the Alexandria database", "space_group": "P-3m1", "cell": {"a": 4.635, "c": 7.695}, "sites": [["Ba", "1a", 0, 0, 0], ["Mg", "1b", 0, 0, 0.5], ["Ag", "2d", "1/3", "2/3", 0.324], ["Zn", "2d", "1/3", "2/3", 0.6867]]}}, "values": {"formation_energy_eV_per_atom": -0.218, "energy_above_hull_meV_per_atom": 34, "cohesive_energy_eV_per_atom": 2.29, "band_gap_eV": 0.0, "states_at_fermi_level_per_eV_per_atom": 0.5, "unenhanced_sommerfeld_coefficient_mJ_per_K2_per_mol_of_atoms": 1.18, "density_g_per_cm3": 6.05, "volume_Å3_per_atom": 23.23, "magnetic_order": "none", "dimensions_of_bonding": 3, "is_polar": false, "nearest_neighbours_Å": {"Ag–Zn": 2.64, "Mg–Ag": 2.96, "Ba–Zn": 3.6}, "neighbours": {"Ba": "6 Zn at 3.60 Å, 6 Ag at 3.64 Å and 2 Mg at 3.84 Å", "Mg": "6 Ag at 2.96 Å, 6 Zn at 2.99 Å and 2 Ba at 3.84 Å", "Ag": "4 Zn (3 at 2.64 and 1 at 2.73 Å), 3 Mg at 2.96 Å and 3 Ba at 3.64 Å", "Zn": "4 Ag (3 at 2.64 and 1 at 2.73 Å), 3 Mg at 2.99 Å and 3 Ba at 3.60 Å"}, "shortest_distances_of_other_pairs_Å": {"Ag–Ag": 3.76, "Zn–Zn": 3.85}, "lowest_mixture_of_other_formulas": [{"formula": "BaZn5", "space_group": "Cmcm", "share_of_atoms": 0.4, "formation_energy_eV_per_atom": -0.26, "structure_is_from": "the Materials Project"}, {"formula": "BaAg2", "space_group": "P6/mmm", "share_of_atoms": 0.275, "formation_energy_eV_per_atom": -0.291, "structure_is_from": "the Materials Project"}, {"formula": "MgAg", "space_group": "Pm-3m", "share_of_atoms": 0.267, "formation_energy_eV_per_atom": -0.211, "structure_is_from": "the Materials Project"}, {"formula": "BaMg4Ag2", "space_group": "P4_2/mnm", "share_of_atoms": 0.058, "formation_energy_eV_per_atom": -0.191, "structure_is_from": "Alexandria"}], "energy_above_that_mixture_meV_per_atom": 34}, "notes_on_the_results": {"notes": ["The BaAg₂ in the mixture lies 7 meV per atom below a measured form, which is in space group Imma (COD 2009180).", "No lower state came from starting with parallel spins."]}, "run_times": {"relaxation_and_ground_state": ["The learned potential PET-MAD, first guess at the structure, which DFT may not use (6 atoms): 14 s on 4 vCPUs (AMD EPYC).", "r²SCAN single point, 5 runs (6 atoms): from 8 s (288 k-points, light settings) to 15 s (847 k-points) on 4 vCPUs (AMD EPYC), summing to 61 s.", "r²SCAN relaxation (6 atoms, 320 k-points, 5 steps): 15 s on 4 vCPUs (AMD EPYC).", "r²SCAN relaxation (6 atoms, 847 k-points, 4 steps): 13 s on 16 vCPUs (AMD EPYC).", "r²SCAN single point with band energies (6 atoms, 375 k-points, bands at 207 k-points): 22 s on 4 vCPUs (AMD EPYC).", "Together these used 11 vCPU-minutes."]}}